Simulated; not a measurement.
{"formula": "CsIn2I3", "space_group": "C2/c", "property": "electric field gradients and quadrupole couplings", "method": {"name": "r²SCAN+rVV10", "program": "dft", "known_error": "In our tests on 74 crystals, 83 quadrupole couplings of various elements lay typically 10% from the measured ones, and within 25% four times in five, though small ones can be far off."}, "notes": ["The gradients are for atoms at rest. Vzz is the tensor's principal value of largest size. A coupling is the size of eQVzz/h, for the isotope's tabulated quadrupole moment Q (Stone, IAEA, INDC(NDS)-0833, 2021). A site's number counts its element's sites in the structure's order.", "Spin–orbit coupling is left out, which can move the gradients at and beside In and I. In our tests it moved some heavy elements' by next to nothing, and Bi's in Bi₂Se₃ by over half.", "The remaining notes are on the crystal's structure and ground state.", "The gap of a halide in r²SCAN+rVV10 is typically 25 to 35% too narrow, by our tests."], "caution": "Some of these results are doubtful; see the notes after them.", "values": {"sites": {"Cs": {"Vzz_1e21_V_per_m2": 4.29, "asymmetry": 0.84, "isotope": "133Cs", "quadrupole_coupling_size_MHz": 0.356, "highest_NQR_line_MHz": 0.07}, "In": {"Vzz_1e21_V_per_m2": 1.55, "asymmetry": 0.15, "isotope": "115In", "quadrupole_coupling_size_MHz": 28.9, "highest_NQR_line_MHz": 4.81}, "I1": {"Vzz_1e21_V_per_m2": -12.6, "asymmetry": 0.05, "Vzz_axis": "along b (towards a neighbouring Cs)", "isotope": "127I", "quadrupole_coupling_size_MHz": 210, "highest_NQR_line_MHz": 63.0}, "I2": {"Vzz_1e21_V_per_m2": 6.24, "asymmetry": 0.3, "Vzz_axis": "at 13° to its shortest bond (to In)", "isotope": "127I", "quadrupole_coupling_size_MHz": 104, "highest_NQR_line_MHz": 30.6}}}, "structure": {"cell": {"a": 16.048, "b": 7.247, "c": 9.964, "beta": 107.77}, "sites": [["Cs", "4e", 0, 0.0236, 0.25], ["In", "8f", 0.1637, 0.5103, 0.5809], ["I", "4e", 0, 0.5233, 0.25], ["I", "8f", 0.1842, 0.0407, 0.5942]], "relaxed_in": "r²SCAN+rVV10", "starting_structure": "a calculated one from the Alexandria database"}, "ground_state": {"method": "r²SCAN+rVV10", "program": "dft", "energy_above_hull_meV_per_atom": 78, "magnetic_order": "none"}, "notes_on_the_results": {"notes": ["By Löwdin's projections, I1's p orbital along the axis of Vzz holds 1.79 electrons, and the two across it 1.73 each on average; I2's p orbital along the axis of Vzz holds 1.73 electrons, and the two across it 1.76 each on average. These counts move charge from anions to cations, so they compare only between sites with like neighbours, and to about 0.03 electron. In our tests an imbalance of under 0.2 electron followed the gradient poorly.", "Where the asymmetry is near 1, Vzz's sign and axis say little."]}, "run_times": {"this_property": ["r²SCAN+rVV10 single point with electric field gradients (12 atoms, 72 k-points): 14 s on 16 vCPUs (Intel Xeon).", "r²SCAN+rVV10 single point (12 atoms, 72 k-points): 19 s on 16 vCPUs (Intel Xeon).", "Together these used 8.8 vCPU-minutes."]}}